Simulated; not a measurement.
{"formula": "MnScAlS4", "space_group": "Imma", "property": "lattice thermal conductivity", "of": {"temperature_K": 600}, "method": {"name": "the phonons' Boltzmann equation with three-phonon, four-phonon and isotope scattering but none by spins, and wave-like tunnelling between branches, on forces from r²SCAN", "program": "The DFT code, phono3py 4.13 and FourPhonon 1.3, with our own scripts for the force constants", "known_error": "In our test of r²SCAN near 300 K on 7 crystals with such strongly damped phonons, it was typically a factor of 1.4 from the measured value, and mostly too low. None of those was a metal or a magnet, or held hydrogen."}, "notes": ["The crystal is taken as perfectly ordered, and any mixing of its elements on one kind of site, as in a solid solution, would usually lower the conductivity, and greatly if their masses differ widely.", "The conductivity is a mean over directions, for the perfect lattice as it is at 0 K, whether or not that survives to this temperature.", "The force constants were fitted to the forces in 50 randomly displaced supercells, with Born charges found by perturbation theory with PBEsol+U, on the crystal as relaxed in that, with a U of 3.9 eV on Mn.", "The forces are those of the antiferromagnetic state that was calculated, at 0 K. Heat that the spins carry is left out, and so is their scattering of phonons. That scattering would lower the lattice's part, above all where the spins are disordered. In our test at 300 K, MnF₂, MnO and MnTe, and NiO and Fe₂O₃ with a U, came out at 0.7 to 1.4 times their measured conductivities, but Cr₂O₃ at 3.4 times.", "The strongest bonds set the cubic forces' share, which says little of a loosely held atom.", "The carriers' medians are weighted by the heat that each mode carries, and that of the free path needn't be the product of the other two. These medians follow whichever modes still carry the heat, so more scattering can raise them.", "Branches are counted from the lowest at each wavevector.", "The phonons' mesh has 490 wavevectors, and a listed mode's share of the heat is that of all its equivalent wavevectors together. The modes nearest Γ also stand for the longer waves that the mesh misses, so their shares, and those of the lowest frequencies, depend on the mesh. The four-phonon rates are sampled at random, so the lifetime and share of a mode that is scattered mostly that way can be far off.", "Tunnelling between branches is in the conductivity, and is left out of the shares of the heat and of the medians.", "An element's sites are numbered in the order in which the structure lists them.", "The heat capacity and the diffusivity too are the vibrations' alone.", "Wavevectors q are in the reciprocal axes of the conventional cell.", "The remaining notes are on the crystal's structure and ground state.", "r²SCAN can choose the wrong magnetic order, or give one to a crystal that really has none."], "caution": "Some of these results are doubtful; see the notes after them.", "structure": {"cell": {"a": 7.296, "b": 7.363, "c": 10.388}, "sites": [["Mn", "4c", 0.25, 0.25, 0.25], ["Sc", "4a", 0, 0, 0], ["Al", "4e", 0, 0.25, 0.6325], ["S", "8h", 0, 0.0068, 0.2471], ["S", "8i", 0.2477, 0.25, 0.0001]], "relaxed_in": "r²SCAN", "starting_structure": "a calculated one from the Alexandria database"}, "values": {"conductivity_W_per_m_K": 3.0, "conductivity_by_axis_W_per_m_K": {"a": 2.9, "b": 3.3, "c": 2.9}, "isotopically_pure_conductivity_W_per_m_K": 3.0, "conductivity_in_100_nm_grains_W_per_m_K": 2.0, "conductivity_by_axis_within_one_100_nm_grain_W_per_m_K": {"a": 1.9, "b": 2.3, "c": 1.9}, "frequency_below_which_heat_is_carried_in_100_nm_grains_cm-1": {"50%": 61, "90%": 227}, "percent_of_heat_by_the_lowest_three_branches_in_100_nm_grains": 68, "lattice_thermal_diffusivity_mm2_per_s": 1.5, "isochoric_heat_capacity_MJ_per_m3_K": 2.02, "heat_carriers": {"median_free_path_nm": 47, "median_speed_km_per_s": 3.3, "median_lifetime_ps": 12, "percent_of_heat_capacity_that_carries_half_the_heat": 0.33}, "frequency_below_which_heat_is_carried_cm-1": {"50%": 49, "90%": 162}, "percent_of_heat_by_frequency_cm-1": {"0 to 25": 11, "25 to 50": 43, "50 to 75": 23, "75 to 100": 4, "100 to 125": 3, "125 to 150": 4, "150 to 175": 3, "175 to 200": 1, "200 to 225": 1, "225 to 250": 2, "over 250": 5}, "percent_of_heat_by_branch": {"1": 24, "2": 38, "3": 18, "4": 1, "5": 1, "6": 1, "7 to 42": 18}, "modes_that_carry_the_most_heat": [{"branch": 3, "at": "q = (1/7, 0, 0)", "equivalent_wavevectors": 2, "frequency_cm-1": 43, "speed_km_per_s": 6.3, "lifetime_ps": 28, "percent_of_heat": 4.9}, {"branch": 2, "at": "q = (0, 0, 1/5)", "equivalent_wavevectors": 2, "frequency_cm-1": 25, "speed_km_per_s": 3.7, "lifetime_ps": 74, "percent_of_heat": 4.4}, {"branch": 1, "at": "q = (0, 0, 1/5)", "equivalent_wavevectors": 2, "frequency_cm-1": 25, "speed_km_per_s": 3.7, "lifetime_ps": 74, "percent_of_heat": 4.3}, {"branch": 2, "at": "q = (0, 1/7, 0)", "equivalent_wavevectors": 2, "frequency_cm-1": 25, "speed_km_per_s": 3.8, "lifetime_ps": 64, "percent_of_heat": 4.0}, {"branch": 3, "at": "q = (0, 1/7, 0)", "equivalent_wavevectors": 2, "frequency_cm-1": 44, "speed_km_per_s": 6.7, "lifetime_ps": 19, "percent_of_heat": 3.7}, {"branch": 2, "at": "q = (1/7, 1/7, 0)", "equivalent_wavevectors": 4, "frequency_cm-1": 35, "speed_km_per_s": 3.6, "lifetime_ps": 39, "percent_of_heat": 3.7}, {"branch": 2, "at": "q = (1/7, 1/7, 1/5)", "equivalent_wavevectors": 8, "frequency_cm-1": 43, "speed_km_per_s": 3.5, "lifetime_ps": 22, "percent_of_heat": 3.6}, {"branch": 2, "at": "q = (1/7, 0, 0)", "equivalent_wavevectors": 2, "frequency_cm-1": 25, "speed_km_per_s": 3.8, "lifetime_ps": 57, "percent_of_heat": 3.5}], "heat_capacity_weighted_anharmonic_linewidth_percent_of_frequency": 4.8, "cubic_forces_at_classical_thermal_displacements_percent_of_harmonic": 27, "four_phonon_percent_of_heat_carrying_phonons_scattering": 17, "tunnelling_percent_of_conductivity": 15}, "ground_state": {"method": "r²SCAN", "program": "dft", "energy_above_hull_meV_per_atom": 42, "magnetic_order": "antiferromagnetic"}, "notes_on_the_results": {"notes": ["The conductivity would be 19% higher without four-phonon scattering, and unchanged in the relaxation-time approximation.", "Our own correction for the longest sound waves, which phono3py's mesh samples poorly, gives 17% of the conductivity.", "The grains' walls are taken to scatter every phonon. The conductivity in grains includes 0.44 W/(m K) of tunnelling, which was calculated again with the walls' scattering added to the modes' widths. The values by axis within one grain include tunnelling.", "Tunnelling isn't calculated again for the mean values without four-phonon scattering and with one isotope of each element, but is held at 0.44 W/(m K).", "By the fitted force constants, the lowest optical mode at Γ is 81 cm⁻¹, with 72% of its kinetic energy on Mn, 18% on S (16% on S2) and 10% on Sc; and the lowest mode of the waves that double the cell, at q = (1/2, 0, 1/2), is 68 cm⁻¹, with 45% of its kinetic energy on S (25% on S1 and 21% on S2), 28% on Mn and 23% on Sc. A mode can be low because its atoms are heavy, so these shares needn't show which atom is held most loosely.", "At 600 K its phonons are strongly damped. Heat then also shifts their frequencies, which is left out, and can change the value by a third or more.", "A separate calculation of its harmonic spectrum, by frozen waves, found no imaginary mode at its own wavevectors.", "The remaining notes are on the crystal's structure and ground state.", "Without a U, the gap in r²SCAN of a compound with moments on an open d shell can be several times too narrow."]}, "run_times": {"this_property": ["Drawing of randomly displaced supercells: 2 s on 4 vCPUs (AMD EPYC).", "r²SCAN single point, 54 runs (spin-polarised): from 54 s (84 atoms, 12 k-points) to 4.5 min (140 atoms, 20 k-points) on 16 vCPUs, summing to 2.0 h.", "PBEsol+U single point, 2 runs (28 atoms, 24 k-points, spin-polarised): 29 to 30 s each on 4 vCPUs (AMD EPYC).", "PBEsol+U single point, 2 runs (28 atoms, spin-polarised): 17 s (72 k-points) and 20 s (128 k-points) on 16 vCPUs (AMD EPYC).", "PBEsol+U search for the lowest filling of the orbitals (28 atoms, 4 k-points, spin-polarised, light settings): 11 s on 4 vCPUs (AMD EPYC).", "PBEsol+U relaxation (28 atoms, 36 k-points, spin-polarised, 5 steps): 22 s on 16 vCPUs (AMD EPYC).", "PBEsol+U single point with band energies, 2 runs (28 atoms, 72 k-points, spin-polarised): 16 s (bands at 4 k-points) and 42 s (bands at 70 k-points) on 16 vCPUs (AMD EPYC).", "PBEsol+U DFPT permittivity and Born charges with their ground state (28 atoms, 72 k-points, further k-points of its own for the field's response, spin-polarised): 6.0 min on 16 vCPUs (AMD EPYC).", "phono3py and FourPhonon, phonon Boltzmann transport with three-phonon scattering and randomly sampled four-phonon processes, after a fit of force constants to given forces (14 atoms, 490 three-phonon q-points): 4.2 min on 16 vCPUs (AMD EPYC).", "Together these used 36 vCPU-hours."]}}